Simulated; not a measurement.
{"formula": "Ca2Ni4ZnSn3", "space_group": "P-4m2", "property": "orbital make-up of the electronic states", "method": {"name": "r²SCAN, with Löwdin's projections of the states", "program": "our DFT code", "known_error": "In our tests on 61 crystals, our DFT code and VASP agreed within 0.05 eV on a centre and 1 point on a share nine times in ten, but another choice of orbitals often changes a share by 10 to 60% of itself, and typically moves a centre by 0.1 eV, or by 0.3 for an early metal's d and 0.7 for a metal's p."}, "notes": ["Our DFT code projects the states on free atoms' orbitals, made orthogonal by Löwdin's method, and our own script averages over energy, so counts and shares are approximate.", "A shell's centre is the mean energy of the middle 80% of its filled states, over all its element's atoms, and its marks are the means around their 10% and 90% points. Its count includes its share of the bonds, so a formally empty shell has one too.", "In our tests against measurement (in arXiv:1505.05245 and arXiv:2007.11150), r²SCAN put the d states of Zn and Cd 1.6 to 3.2 eV too high.", "Energies are from the Fermi level, and states are counted down to −12 eV, or −17 for Zn 3d, Sn 5s and Sn 5p. A shell may have gaps between its marks, so its centre is a mean and needn't be a level. Weight in a distant band can pull a mark far out, and the centre too.", "Densities of states are of both spins, and are converged to about 5%, except beside narrow peaks and in dips. Those at the Fermi level are averaged over about 0.1 eV, so beside a steep edge they take in its tail.", "The rest of the states lies in shells that aren't named, such as most elements' outer s, or in no orbital, as between the atoms. Most metals' empty p shells aren't projected on, so their neighbours' counts and shares take in part of that weight.", "The empty d shell of Ca is projected on for the shares, and not for the counts.", "The d shell of Ca is wide enough to take in part of the neighbours' states, so its weight at the Fermi level can be too high.", "These states are calculated without spin–orbit coupling, which would split Sn 5p."], "values": {"filled_shells": {"Ni 3d": {"electrons_per_atom": 9.0, "centre_eV": -1.7, "lower_mark_eV": -2.8, "upper_mark_eV": -0.9}, "Zn 3d": {"electrons_per_atom": 10.0, "centre_eV": -7.28, "lower_mark_eV": -7.4, "upper_mark_eV": -7.1}, "Sn 5s": {"electrons_per_atom": 1.6, "centre_eV": -7.81, "lower_mark_eV": -9.3, "upper_mark_eV": -3.6}, "Sn 5p": {"electrons_per_atom": 3.4, "centre_eV": -2.9, "lower_mark_eV": -5.0, "upper_mark_eV": -0.6}}, "states_at_the_fermi_level_per_eV_per_atom": 0.59, "mean_states_per_eV_per_atom_in_ranges_from_the_fermi_level": {"−1.5 to 0 eV": 1.25, "−0.3 to 0 eV": 0.67, "0 to 0.3 eV": 0.54, "0 to 1.5 eV": 0.42}, "shares_at_the_fermi_level_percent": {"Ni 3d": 43, "Sn 5p": 29, "Ca 3d": 13, "Sn 5s": 2, "the rest": 12}, "states_at_the_fermi_level_per_eV_per_atom_of_its_element": {"Ca 3d": 0.4, "Ni 3d": 0.64, "Zn 3d": 0.01, "Sn 5s": 0.045, "Sn 5p": 0.57}}, "structure": {"cell": {"a": 4.355, "c": 9.966}, "sites": [["Ca", "2g", 0, 0.5, 0.2471], ["Ni", "1a", 0, 0, 0], ["Ni", "1b", 0.5, 0.5, 0], ["Ni", "2g", 0, 0.5, 0.621], ["Zn", "1c", 0.5, 0.5, 0.5], ["Sn", "1d", 0, 0, 0.5], ["Sn", "2g", 0, 0.5, 0.8716]], "relaxed_in": "r²SCAN", "starting_structure": "a calculated one from the Alexandria database"}, "ground_state": {"method": "r²SCAN", "program": "our DFT code", "energy_above_hull_meV_per_atom": 56, "magnetic_order": "none"}, "notes_on_the_results": {"notes": ["Within 1.5 eV of the Fermi level the density of states, per eV and atom and averaged over about 0.1 eV, is highest (4.73) at −1.45 eV. It stays above half of that from −1.68 to −1.27 eV, which reaches beyond those 1.5 eV. Within 1.5 eV of the Fermi level it is lowest (0.33) at +1.15 eV."]}, "run_times": {"this_property": ["Our DFT code, r²SCAN single point with density of states, 2 runs (10 atoms, 256 k-points, 1,575-point k-mesh for the density of states): 33 to 39 s each on 16 vCPUs (AMD EPYC).", "Of these, the runs added for the analysis of the shells (methods run: r²SCAN) used 8.8 vCPU-minutes.", "Of these, the runs added for the analysis of the Fermi level (methods run: r²SCAN) used 10 vCPU-minutes.", "A calculation may also rest on runs that weren't added for it."]}}